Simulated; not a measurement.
{"formula": "Au2SnTe3", "space_group": "P-3m1", "property": "electric field gradients and quadrupole couplings", "method": {"name": "r²SCAN+rVV10", "program": "dft", "known_error": "These runs use's own PAW data, which differ from the ground state's."}, "notes": ["The gradients are for atoms at rest. Vzz is the tensor's principal value of largest size. A coupling is the size of eQVzz/h, for the isotope's tabulated quadrupole moment Q (Stone, IAEA, INDC(NDS)-0833, 2021). A site's number counts its element's sites in the structure's order.", "Spin–orbit coupling is left out, which can move the gradients at and beside Au, Sn and Te. In our tests it moved some heavy elements' by next to nothing, and Bi's in Bi₂Se₃ by over half."], "caution": "Some of these results are doubtful; see the notes after them.", "values": {"sites": {"Au1": {"Vzz_1e21_V_per_m2": 2.33, "asymmetry": 0.0, "Vzz_axis": "along c", "isotope": "197Au", "quadrupole_coupling_size_MHz": 30.8, "highest_NQR_line_MHz": 15.4}, "Au2": {"Vzz_1e21_V_per_m2": 16.1, "asymmetry": 0.16, "Vzz_axis": "towards a neighbouring Sn", "isotope": "197Au", "quadrupole_coupling_size_MHz": 213, "highest_NQR_line_MHz": 107}, "Sn": {"Vzz_1e21_V_per_m2": -1.99, "asymmetry": 0.0}, "Te": {"Vzz_1e21_V_per_m2": -11.8, "asymmetry": 0.03}}}, "structure": {"cell": {"a": 8.308, "c": 5.175}, "sites": [["Au", "1a", 0, 0, 0], ["Au", "3e", 0.5, 0, 0], ["Sn", "2d", "1/3", "2/3", 0.32], ["Te", "6i", 0.1727, 0.8273, 0.712]], "relaxed_in": "r²SCAN+rVV10", "starting_structure": "a calculated one from the Alexandria database"}, "ground_state": {"method": "r²SCAN+rVV10", "program": "dft", "energy_above_hull_meV_per_atom": 53, "magnetic_order": "none"}, "notes_on_the_results": {"notes": ["At Au1, a coarser mesh of k-points changes the gradient by 7%.", "By Löwdin's projections in the DFT code, Au1's d orbitals hold 9.71 electrons, and dxy + dx²−y² − (dxz + dyz)/2 − dz² is −0.03, with z along the axis of Vzz; Au2's d orbitals hold 9.59 electrons, and dxy + dx²−y² − (dxz + dyz)/2 − dz² is −0.04, with z along the axis of Vzz. These counts move charge from anions to cations, so they compare only between sites with like neighbours, and to about 0.03 electron. A positive imbalance makes Vzz more positive, but uneven p orbitals, which aren't counted, often outweigh it.", "The gradient at Au1 and Au2 is less sure than the known error says. Those of linear gold(I) were 11 to 38% too small, and those of square-planar gold(III) up to 1.9 mm/s off, most of all where the measured one is near zero.", "At Sn and Te, a coarser mesh of k-points may change the gradient by up to a quarter, or by 0.04 × 10²¹ V/m² where it is small."]}, "run_times": {"this_property": ["r²SCAN+rVV10 single point with electric field gradients (12 atoms, 768 k-points): 80 s on 4 vCPUs (Intel Xeon).", "r²SCAN+rVV10 single point with electric field gradients on a coarser k-mesh as a check (12 atoms, 288 k-points): 35 s on 4 vCPUs (Intel Xeon).", "r²SCAN+rVV10 single point (12 atoms, 288 k-points): 19 s on 16 vCPUs (Intel Xeon).", "Together these used 13 vCPU-minutes."]}}